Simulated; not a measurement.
{"formula": "Li4CuPu3S8", "space_group": "R-3m", "property": "electric field gradients and quadrupole couplings", "method": {"name": "r²SCAN", "program": "dft", "known_error": "In our tests on 74 crystals, none a known magnet or with a U, 83 quadrupole couplings lay typically 10% from the measured ones, but small ones can be far off, and in four salts with nearly degenerate d orbitals Fe's Mössbauer splittings were mostly 1.6 to 3 times too large."}, "notes": ["The gradients are for atoms at rest. Vzz is the tensor's principal value of largest size. A coupling is the size of eQVzz/h, for the isotope's tabulated quadrupole moment Q (Stone, IAEA, INDC(NDS)-0833, 2021). A site's number counts its element's sites in the structure's order.", "Spin–orbit coupling is left out, which can move the gradients at and beside Pu. In our tests it moved some heavy elements' by next to nothing, and Bi's in Bi₂Se₃ by over half.", "The gradients are those of the magnetic state, whose order, uneven filling of the orbitals or slight distortion can give a site a gradient or an asymmetry that the structure's symmetry forbids. Where it makes a site's atoms differ, the largest is given. An NQR line leaves out the hyperfine field of that order, which would split it.", "The remaining notes are on the crystal's structure and ground state.", "A partly filled 5f shell has several states in r²SCAN, and a calculation can end in one that is up to 0.1 eV per atom above the lowest, with another gap and another ranking of the magnetic orders.", "r²SCAN puts the filled 5f levels of plutonium too high and the empty ones too low, which can close a gap, and then makes its magnetic order unreliable.", "r²SCAN can give a metal moments that are too large, or that the real one lacks, and can choose the wrong order."], "caution": "Some of these results are doubtful; see the notes after them.", "values": {"sites": {"Li1": {"Vzz_1e21_V_per_m2": 0.01}, "Li2": {"Vzz_1e21_V_per_m2": 0.03}, "Cu": {"Vzz_1e21_V_per_m2": 0.32, "asymmetry": 0.0, "Vzz_axis": "along c", "isotope": "63Cu", "quadrupole_coupling_size_MHz": 1.7, "highest_NQR_line_MHz": 0.852}, "Pu": {"Vzz_1e21_V_per_m2": null}, "S1": {"Vzz_1e21_V_per_m2": -0.98, "asymmetry": 0.0, "isotope": "33S", "quadrupole_coupling_size_MHz": 1.65, "highest_NQR_line_MHz": 0.826}, "S2": {"Vzz_1e21_V_per_m2": 3.18, "asymmetry": 0.09, "isotope": "33S", "quadrupole_coupling_size_MHz": 5.34, "highest_NQR_line_MHz": 2.67}}}, "structure": {"cell": {"a": 7.742, "c": 18.348}, "sites": [["Li", "3a", 0, 0, 0], ["Li", "9e", 0.5, 0, 0], ["Cu", "3b", 0, 0, 0.5], ["Pu", "9d", 0.5, 0, 0.5], ["S", "6c", 0, 0, 0.2536], ["S", "18h", 0.162, 0.838, 0.5811]], "relaxed_in": "r²SCAN", "starting_structure": "a calculated one from the Alexandria database"}, "ground_state": {"method": "r²SCAN", "program": "dft", "energy_above_hull_meV_per_atom": 60, "magnetic_order": "ferromagnetic"}, "notes_on_the_results": {"notes": ["In 10²¹ V/m², Vzz comes out as +13.1 (asymmetry 0.05) at Pu. That isn't given as a value, since the f shell may be partly filled, and this calculation can't be relied on for which of its orbitals are filled.", "By Löwdin's projections, Cu's d orbitals hold 9.70 electrons, and dxy + dx²−y² − (dxz + dyz)/2 − dz² is 0.00, with z along the axis of Vzz. These counts move charge from anions to cations, so they compare only between sites with like neighbours, and to about 0.03 electron. A positive imbalance makes Vzz more positive, but uneven p orbitals, which aren't counted, often outweigh it.", "At Li1, Li2, S1 and S2, a coarser mesh of k-points may change the gradient by up to a quarter, or by 0.04 × 10²¹ V/m² where it is small.", "At Li1 the asymmetry comes out as 0.00, and 7Li's coupling and highest NQR line as 0.01 and 0.005 MHz. Only Vzz is given as a value, and it shows only that the gradient is near zero, since in a metal so small a one may be mostly the k-mesh's noise.", "At Li2 the asymmetry comes out as 0.65, and 7Li's coupling and highest NQR line as 0.025 and 0.014 MHz. Only Vzz is given as a value, and it shows only that the gradient is near zero, since in a metal so small a one may be mostly the k-mesh's noise.", "The remaining notes are on the crystal's structure and ground state.", "The ground state's moments on plutonium are the spins alone, without the orbital moments that spin–orbit coupling brings. The real moments on plutonium, and their order, may be quite different, or they may vanish.", "Spin–orbit coupling takes the ground state's density of states at the Fermi level from 0.60 to 0.82 per eV per atom. So large a change may come from a sharp peak, and is then unreliable."]}, "run_times": {"this_property": ["r²SCAN single point with electric field gradients, 2 runs (16 atoms, spin-polarised): 4.4 min (7×7×7 k-mesh) and 9.6 min (676 k-points) on 16 vCPUs (Intel Xeon).", "r²SCAN single point (16 atoms, 784 k-points, spin-polarised): 13 min on 16 vCPUs (Intel Xeon).", "Together these used 7.2 vCPU-hours."]}}